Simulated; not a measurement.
{"formula": "Y3Au3Bi4", "space_group": "I-43d", "property": "dielectric response", "method": {"name": "r²SCAN perturbation theory for the field, and r²SCAN+rVV10 finite displacements for the vibrations, at 0 K", "program": "dft"}, "notes": ["In our tests on crystals that have gaps under 1.5 eV and no Pb or Bi, the electronic permittivity was up to 40% off.", "The indices and the reflectance, at normal incidence, hold well below the gap and above the vibrations, and the polarisability is by Clausius and Mossotti's relation.", "Tensors have x along a and y in the plane of a and b, and a Born tensor is that of the atom at its site's listed position, with a row for each direction of the field.", "The listed frequencies are harmonic, at Γ and transverse, with each degenerate set given once. Stability away from Γ wasn't calculated.", "The static permittivity is for a cell that keeps its shape, so it leaves out any part from a piezoelectric strain.", "The remaining notes are on the crystal's structure and ground state.", "Without spin–orbit coupling, the gap in r²SCAN+rVV10 of a compound of Pb, Bi or Po can be far wider than the real one, as it is in PbTe and Bi₂Te₃.", "With spin–orbit coupling a gap in r²SCAN+rVV10 is usually too narrow, so it needn't be nearer the real one than the gap without."], "caution": "Some of these results are doubtful; see the notes after them.", "structure": {"cell": {"a": 10.061}, "sites": [["Y", "12a", 0.375, 0, 0.25], ["Au", "12b", 0.875, 0, 0.25], ["Bi", "16c", 0.0904, 0.0904, 0.0904]], "relaxed_in": "r²SCAN+rVV10", "starting_structure": "a calculated one from the Alexandria database"}, "values": {"static_permittivity": 37.7, "electronic_permittivity": 29.8, "ionic_permittivity": 7.86, "refractive_index": 5.46, "principal_refractive_indices": [5.462, 5.462, 5.462], "birefringence": 0.0, "reflectance_below_the_gap": 0.477, "electronic_polarisability_Å3_per_formula_unit": 55.0, "static_permittivity_tensor": [[37.7, 0, 0], [0, 37.7, 0], [0, 0, 37.7]], "electronic_permittivity_tensor": [[29.8, 0, 0], [0, 29.8, 0], [0, 0, 29.8]], "born_charges_e": [{"site": "Y", "mean": 3.37, "tensor": [[4.9, 0, 0], [0, 2.6, 0.29], [0, -0.29, 2.6]]}, {"site": "Au", "mean": -0.71, "tensor": [[-0.49, 0, 0], [0, -0.82, -0.21], [0, 0.21, -0.82]]}, {"site": "Bi", "mean": -1.99, "tensor": [[-1.99, -0.64, -0.18], [-0.18, -1.99, -0.64], [-0.64, -0.18, -1.99]]}], "infrared_active_frequencies_cm-1": [45, 49, 93, 108, 112, 125, 132, 150], "permittivity_that_each_adds": [0.06, 1.55, 0.01, 0.28, 0.34, 5.44, 0.14, 0.05], "other_optical_frequencies_cm-1": [44, 53, 56, 62, 72, 78, 91, 100, 116, 121, 121, 130, 132, 135, 152], "highest_polar_longitudinal_frequency_cm-1": 151}, "ground_state": {"method": "r²SCAN+rVV10", "program": "dft", "energy_above_hull_meV_per_atom": 0, "magnetic_order": "none"}, "notes_on_the_results": {"notes": ["The least direct gap is only 0.72 eV in r²SCAN+rVV10, whose gaps are usually too narrow, and spin–orbit coupling is left out, so the electronic permittivity and the figures that follow from it may be far off.", "Of the 7.86 that the ions add to the mean permittivity, 5.44 comes from the vibration at 125 cm⁻¹ (kinetic energy 77% Y and 14% Au) and 1.55 from that at 49 cm⁻¹ (57% Au and 36% Bi). The polar vibrations' mean frequency, weighted by what each adds and taken over inverse squares, is 86 cm⁻¹.", "The lowest optical vibration's kinetic energy is 59% Au, 31% Bi and 10% Y, and the highest one's 55% Au and 44% Bi.", "The remaining notes are on the crystal's structure and ground state.", "The ground state's band edges weren't searched for again with spin–orbit coupling, so its gap with that may be too wide."], "on_the_method": {"known_error": "In our tests against measurements, in r²SCAN, electronic permittivities over 5, in transition metals' compounds, were typically 16% too high (12 crystals), and static ones from 20 to 40 were 16% off (20, mostly measured at room temperature)."}}, "run_times": {"this_property": ["r²SCAN+rVV10 finite-difference Γ-point phonons with their ground state (20 atoms, 5×5×5 k-mesh): 8.7 min on 16 vCPUs (Intel Xeon).", "r²SCAN DFPT permittivity and Born charges with their ground state (20 atoms, 5×5×5 k-mesh, further k-points of its own for the field's response): 95 s on 16 vCPUs (AMD EPYC).", "Together these used 2.7 vCPU-hours."]}}